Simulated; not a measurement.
{"formula": "Zr4SiC2", "space_group": "Cmcm", "property": "relaxed structure and formation energy", "method": {"name": "r²SCAN", "program": "dft", "known_error": "On alloys and other crystals with few anions or none in our tests, it missed measured formation enthalpies by 0.05 eV per atom and volumes by 1.5% on average. Its competing phases and elements may have used any of our builds. Put on one zero, their energies agreed within 0.13 meV per atom in nine of ten, but about one magnetic run in fifty ended in another state."}, "notes": ["A learned potential took the relaxation's first steps, and DFT finished it. No distortion of lower symmetry was looked for, except any that an order of spins or orbitals brings, so the crystal may be unstable against one.", "The hull is built from a list of measured and predicted phases of these elements, in the same method. Most of those were relaxed by a learned potential and then loosely by DFT, which in a few left the potential's cell as it was.", "In our tests the cohesive energies of 22 transition metals missed by 0.4 eV per atom on average, and a compound carries its elements' errors in proportion.", "The states at the Fermi level are averaged over about 0.1 eV.", "A label such as Zr1 counts that element's sites, in the structure's order.", "The formation energy is relative to ω-Zr (lower in r²SCAN than its usual form), diamond Si and graphite.", "Our list of phases has no other structure of this formula, so none was compared."], "structure": {"cell": {"a": 3.446, "b": 11.239, "c": 11.703}, "sites": [["Zr", "4a", 0, 0, 0], ["Zr", "4c", 0, 0.4285, 0.25], ["Zr", "8f", 0, 0.2646, 0.6089], ["Si", "4c", 0, 0.108, 0.25], ["C", "8f", 0, 0.3636, 0.0612]], "relaxed_in": "r²SCAN", "before_relaxation": {"source": "a calculated one from the Alexandria database", "space_group": "Cmcm", "cell": {"a": 3.44, "b": 11.3, "c": 11.74}, "sites": [["Zr", "4a", 0, 0, 0], ["Zr", "4c", 0, 0.4281, 0.25], ["Zr", "8f", 0, 0.2647, 0.6088], ["Si", "4c", 0, 0.1082, 0.25], ["C", "8f", 0, 0.3637, 0.0614]]}}, "values": {"formation_energy_eV_per_atom": -0.891, "energy_above_hull_meV_per_atom": 58, "cohesive_energy_eV_per_atom": 6.99, "band_gap_eV": 0.0, "states_at_fermi_level_per_eV_per_atom": 0.44, "unenhanced_sommerfeld_coefficient_mJ_per_K2_per_mol_of_atoms": 1.04, "density_g_per_cm3": 6.11, "volume_Å3_per_atom": 16.19, "magnetic_order": "none", "dimensions_of_bonding": 3, "is_polar": false, "nearest_neighbours_Å": {"Zr–C": 2.28, "Zr–Si": 2.65}, "neighbours": {"Zr1": "4 C at 2.41 Å, 2 Si at 3.17 Å and 12 Zr at 3.23 to 3.49 Å", "Zr2": "2 C at 2.33 Å (143° apart), 2 Si at 2.65 Å and 10 Zr (4 at 3.23, 2 at 3.45 and 4 at 3.49 Å)", "Zr3": "3 C (1 at 2.28 and 2 at 2.31 Å), 2 Si at 2.78 Å and 10 Zr at 3.09 to 3.45 Å", "Si": "8 Zr (2 at 2.65, 4 at 2.78 and 2 at 3.17 Å)", "C": "6 Zr at 2.28 to 2.41 Å [CZr₆ octahedron, angles 85 to 96°]"}, "shortest_distances_of_other_pairs_Å": {"Si–Si": 3.45}, "lowest_mixture_of_other_formulas": [{"formula": "Zr6C5", "space_group": "C2/m", "share_of_atoms": 0.629, "formation_energy_eV_per_atom": -0.975, "structure_is_from": "Alexandria"}, {"formula": "Zr3Si2", "space_group": "P4/mbm", "share_of_atoms": 0.286, "formation_energy_eV_per_atom": -0.928, "structure_is_from": "the Materials Project"}, {"formula": "Zr2Si", "space_group": "I4/mcm", "share_of_atoms": 0.086, "formation_energy_eV_per_atom": -0.827, "structure_is_from": "the Materials Project"}], "energy_above_that_mixture_meV_per_atom": 58}, "notes_on_the_results": {"notes": ["Through its 4 C, Zr1 shares edges with 4 Zr, and corners with 12 Zr (Zr–C–Zr 93 to 176°). Through its 2 C, Zr2 shares corners with 10 Zr (Zr–C–Zr 88 to 169°). Through its 3 C, Zr3 shares edges with 3 Zr, and corners with 9 Zr (Zr–C–Zr 88 to 176°). That count leaves out Si.", "No lower state came from starting with parallel spins."]}, "run_times": {"relaxation_and_ground_state": ["The learned potential PET-MAD, first guess at the structure, which DFT may not use (14 atoms): 12 s on 4 vCPUs (AMD EPYC).", "r²SCAN single point, 2 runs (14 atoms): 14 s (180 k-points, light settings) and 24 s (48 k-points, spin-polarised) on 4 vCPUs (AMD EPYC).", "r²SCAN single point, 3 runs (14 atoms): from 8 s to 9 s (both of those: 180 k-points, spin-polarised, light settings) on 16 vCPUs (AMD EPYC), summing to 26 s.", "r²SCAN relaxation (14 atoms, 192 k-points, 5 steps): 13 s on 16 vCPUs (AMD EPYC).", "r²SCAN single point with band energies (14 atoms, 192 k-points, bands at 206 k-points): 18 s on 16 vCPUs (AMD EPYC).", "Together these used 19 vCPU-minutes."]}}